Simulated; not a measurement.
{"material": "amorphous SiO₂/largely crystalline HfO₂ with an oxide layer of B", "family": "dipole layers between amorphous silica and largely crystalline hafnia", "design": {"dopant": "B", "codopant": null, "share": 50}, "added_cations_1e14_per_cm2": {"B": 7.26}, "method": "Learned potentials made this structure. NEP89 quenched the two films, and PET-MAD relaxed them, and then, with every mass set to 25 u, melted the middle of the stack at 5000 K, held it at 3200 K for 4.5 ps, cooled it to 1400 K in 9 ps and then to 100 K, and relaxed it. r²SCAN at 500 eV (PAW, Γ point, dipole correction) then relaxed it for up to 12 steps, towards 0.12 eV/Å. Atoms tagged 0 stayed where the potentials put them, and those tagged 2 moved as one body. A threshold shift is the vacuum step of a blank, which is the same stack with a layer of HfO₂, less this stack's.", "check_against_measurements": "This method missed its check: for six elements, differences between mean shifts were 0.32 V off, where 0.25 was allowed and predicting no change gives 0.44. That supports a large change's direction, and not its size. The other quantities are unchecked. No measured shift was compared for B.", "limits": "There is no silicon channel, gate metal or fixed charge, and the layer was put at the interface by hand. The potentials have no explicit long-range electrostatics. PET-MAD's energies favour large dipoles more than r²SCAN's do, so it probably exaggerates differences between layers. The slab's free faces can set its gap.", "note": "This is one small glass. Its step scatters by about 0.8 V from glass to glass, so only the mean of many is a prediction. A state's shares are as the DFT code divides it among the atoms, and another division would give other shares.", "caution": "Some of these results are doubtful; see the notes after them.", "zero_of_the_shifts": "The blank only adds HfO₂ to HfO₂, which should shift nothing, yet its vacuum step lies 0.26 ± 0.05 V from that of the stack with no layer, for an unknown cause. So the zero of these shifts is unsure by about that much, and those from the blank were mostly more negative than the measured ones. This layer's mean shift is negative from the blank and positive from the stack with no layer, so the calculation doesn't show which way it moves a threshold.", "threshold_shift_of_all_cells_V": {"mean": -0.07, "standard_error": 0.08, "cells": 127, "mean_from_the_stack_with_no_layer": 0.189}, "r2SCAN": {"vacuum_step_hafnia_less_silica_eV": -0.784, "slab_gap_eV": 4.249, "highest_filled_state_shares": {"Si": 0.0, "O": 0.95, "Hf": 0.05, "B": 0.0}, "lowest_empty_state_shares": {"Si": 0.0, "O": 0.4, "Hf": 0.6, "B": 0.0}, "threshold_shift_V": -0.609, "largest_force_left_eV_per_angstrom": 0.088, "dopants": {"B": {"effective_coordination_number": 2.92, "oxygen_bond_angstrom": 1.371, "share_of_its_oxygens_on_Si": 0.1, "share_of_its_oxygens_on_Hf": 0.75}}, "Si_O_Si_bridges": 46, "oxygens_on_one_Si": 4, "O_O_bonds": 0}, "structure_from_the_learned_potentials": {"cell_angstrom": [10.5, 10.5, 29.0], "elements": "Si O O O O O O O O O Si Si O Si O O O O O Si O O Si Si Si O O Si O O O O O Si Si Si Si O O O Si O Si O O Si O Si O O O O O O O Si Si O O Si O Si Si O O Si O O O O O Si Hf Hf O Hf Hf O O O Hf O Hf O O O O O O O O O O O Hf Hf O O O O O O O O O O O Hf O O O Hf O Hf Hf O Hf O O Hf O Hf Hf O O Hf O O Hf O O Hf Hf O Hf O O O Hf O Hf O O Hf O O O O O O O B B B B O O O B B O O B B", "tags": "01001000000011111010000110011010001111010101011010101011001001100001111011121212221222222221112211222112122112121211121212221112211121211112122111111111111111111111", "positions_angstrom": [[1.001, 0.464, 6.448], [0.779, 9.151, 10.024], [0.733, 9.462, 5.822], [10.414, 1.648, 6.107], [2.828, 8.648, 11.632], [9.079, 9.995, 8.786], [3.467, 5.588, 7.661], [7.79, 6.24, 5.46], [2.524, 7.428, 5.835], [0.857, 7.606, 7.773], [3.625, 1.691, 6.912], [9.263, 5.832, 6.043], [9.702, 2.079, 12.393], [4.265, 9.34, 11.833], [4.481, 2.005, 10.363], [7.71, 3.934, 12.406], [7.349, 6.539, 11.834], [1.061, 4.887, 8.01], [0.874, 10.348, 12.351], [0.24, 6.236, 8.403], [2.949, 3.075, 7.399], [9.174, 3.035, 8.14], [0.988, 7.881, 6.171], [8.185, 5.197, 11.53], [3.253, 2.926, 10.989], [4.939, 6.402, 5.512], [7.831, 2.153, 6.082], [0.501, 1.358, 11.725], [0.252, 6.418, 9.987], [4.55, 7.909, 7.593], [1.852, 5.576, 11.927], [6.599, 3.22, 8.14], [0.977, 0.293, 8.054], [2.572, 4.368, 8.273], [8.116, 2.408, 12.032], [0.054, 10.368, 9.259], [0.463, 6.268, 11.58], [7.474, 8.943, 10.626], [10.41, 6.859, 5.451], [5.439, 8.301, 12.234], [3.802, 6.824, 6.628], [7.856, 2.309, 10.403], [9.294, 2.764, 6.516], [8.07, 4.802, 9.931], [5.089, 1.95, 6.244], [6.513, 7.729, 11.163], [2.826, 3.974, 9.813], [7.906, 3.385, 9.117], [1.929, 2.104, 11.533], [3.947, 0.714, 8.146], [1.562, 7.118, 15.419], [9.305, 6.053, 7.667], [10.455, 1.121, 10.235], [6.349, 5.993, 7.622], [1.747, 4.424, 14.274], [2.765, 4.908, 13.11], [7.565, 9.588, 9.116], [6.233, 4.165, 5.686], [0.477, 7.772, 12.253], [6.339, 5.727, 6.016], [6.504, 0.295, 8.89], [4.951, 0.7, 9.429], [1.264, 8.991, 11.533], [2.498, 0.951, 6.001], [7.126, 8.416, 8.097], [6.422, 2.822, 6.553], [9.533, 4.225, 5.791], [9.688, 5.445, 12.075], [5.677, 7.143, 9.904], [3.662, 3.781, 12.307], [4.628, 9.968, 10.412], [5.906, 7.376, 8.328], [0.853, 9.168, 14.921], [0.046, 0.14, 18.277], [10.075, 1.841, 19.183], [8.806, 7.094, 23.121], [8.559, 3.238, 19.384], [1.803, 8.348, 21.536], [3.688, 6.358, 19.914], [1.806, 0.374, 21.731], [3.555, 9.76, 22.02], [5.305, 8.348, 21.538], [7.978, 9.077, 15.898], [0.058, 5.944, 23.544], [3.555, 3.137, 23.491], [8.806, 5.622, 21.734], [0.056, 8.384, 23.493], [5.304, 3.098, 21.535], [7.051, 3.136, 23.49], [7.055, 8.386, 23.496], [3.557, 0.697, 23.545], [1.235, 9.78, 16.721], [0.427, 0.71, 14.632], [10.306, 9.586, 19.913], [3.556, 4.509, 22.02], [0.056, 9.759, 22.022], [3.786, 6.017, 13.739], [6.297, 9.596, 17.295], [0.056, 3.136, 23.489], [7.054, 0.697, 23.549], [1.806, 3.099, 21.535], [7.011, 7.25, 18.892], [0.952, 3.414, 17.171], [3.556, 5.946, 23.547], [3.798, 0.343, 15.405], [8.805, 8.348, 21.538], [5.307, 0.373, 21.73], [1.078, 5.029, 16.088], [4.809, 1.216, 17.223], [5.304, 5.623, 21.731], [1.898, 1.079, 18.495], [7.055, 9.759, 22.024], [3.187, 5.249, 16.509], [1.807, 7.094, 23.118], [3.134, 10.179, 17.774], [3.19, 3.907, 18.586], [5.676, 5.992, 19.472], [8.804, 0.372, 21.735], [7.103, 1.942, 19.289], [5.306, 1.844, 23.118], [7.096, 4.638, 19.941], [8.805, 1.844, 23.12], [5.305, 7.094, 23.12], [7.054, 5.947, 23.544], [2.284, 8.698, 18.769], [3.484, 7.013, 15.388], [4.186, 10.343, 19.465], [0.056, 0.697, 23.545], [1.807, 1.846, 23.118], [10.495, 4.26, 19.896], [9.54, 8.508, 14.901], [1.922, 7.119, 19.718], [7.054, 4.51, 22.02], [1.369, 5.99, 18.085], [0.056, 4.51, 22.019], [6.284, 7.916, 15.698], [7.184, 9.728, 19.94], [8.579, 3.431, 17.357], [8.585, 8.321, 19.432], [1.808, 5.624, 21.728], [1.388, 3.043, 19.032], [3.552, 8.387, 23.49], [8.805, 3.098, 21.536], [5.991, 0.428, 18.906], [10.123, 6.964, 19.178], [5.762, 1.646, 14.967], [9.886, 5.959, 16.894], [7.122, 1.52, 12.958], [2.944, 8.942, 14.386], [8.973, 9.299, 17.655], [4.212, 10.443, 13.055], [6.821, 1.109, 14.236], [3.807, 4.713, 17.676], [0.003, 6.29, 18.035], [10.205, 1.551, 15.318], [9.629, 1.283, 16.626], [5.091, 5.143, 17.823], [4.246, 8.413, 16.828], [4.879, 1.142, 15.872], [9.235, 2.696, 16.51], [9.714, 2.871, 15.19], [7.562, 0.143, 14.831], [3.671, 10.095, 14.248], [5.593, 8.604, 16.654]]}, "structure_after_r2SCAN": {"cell_angstrom": [10.5, 10.5, 29.0], "elements": "Si O O O O O O O O O Si Si O Si O O O O O Si O O Si Si Si O O Si O O O O O Si Si Si Si O O O Si O Si O O Si O Si O O O O O O O Si Si O O Si O Si Si O O Si O O O O O Si Hf Hf O Hf Hf O O O Hf O Hf O O O O O O O O O O O Hf Hf O O O O O O O O O O O Hf O O O Hf O Hf Hf O Hf O O Hf O Hf Hf O O Hf O O Hf O O Hf Hf O Hf O O O Hf O Hf O O Hf O O O O O O O B B B B O O O B B O O B B", "tags": "01001000000011111010000110011010001111010101011010101011001001100001111011121212221222222221112211222112122112121211121212221112211121211112122111111111111111111111", "positions_angstrom": [[1.001, 0.464, 6.448], [0.791, 9.144, 10.013], [0.733, 9.462, 5.822], [10.414, 1.648, 6.107], [2.851, 8.668, 11.636], [9.079, 9.995, 8.786], [3.467, 5.588, 7.661], [7.79, 6.24, 5.46], [2.524, 7.428, 5.835], [0.857, 7.606, 7.773], [3.625, 1.691, 6.912], [9.263, 5.832, 6.043], [9.788, 2.142, 12.354], [4.29, 9.36, 11.822], [4.527, 2.021, 10.342], [7.74, 3.923, 12.398], [7.364, 6.537, 11.836], [1.061, 4.887, 8.01], [0.918, 10.362, 12.325], [0.24, 6.236, 8.403], [2.949, 3.075, 7.399], [9.174, 3.035, 8.14], [0.988, 7.881, 6.171], [8.203, 5.195, 11.53], [3.304, 2.942, 10.973], [4.939, 6.402, 5.512], [7.831, 2.153, 6.082], [0.563, 1.372, 11.704], [0.245, 6.425, 9.981], [4.55, 7.909, 7.593], [1.886, 5.594, 11.891], [6.599, 3.22, 8.14], [0.977, 0.293, 8.054], [2.572, 4.368, 8.273], [8.192, 2.413, 12.004], [0.058, 10.361, 9.259], [0.484, 6.274, 11.57], [7.48, 8.939, 10.622], [10.41, 6.859, 5.451], [5.456, 8.315, 12.229], [3.802, 6.824, 6.628], [7.891, 2.303, 10.385], [9.294, 2.764, 6.516], [8.074, 4.801, 9.931], [5.089, 1.95, 6.244], [6.524, 7.724, 11.162], [2.847, 3.981, 9.804], [7.906, 3.385, 9.117], [1.996, 2.102, 11.506], [3.947, 0.714, 8.146], [1.749, 7.161, 15.397], [9.305, 6.053, 7.667], [10.489, 1.119, 10.227], [6.349, 5.993, 7.622], [1.857, 4.475, 14.24], [2.845, 4.962, 13.061], [7.565, 9.588, 9.116], [6.233, 4.165, 5.686], [0.505, 7.776, 12.238], [6.339, 5.727, 6.016], [6.504, 0.295, 8.89], [4.96, 0.704, 9.42], [1.286, 8.997, 11.52], [2.498, 0.951, 6.001], [7.126, 8.416, 8.097], [6.422, 2.822, 6.553], [9.533, 4.225, 5.791], [9.708, 5.453, 12.068], [5.684, 7.138, 9.904], [3.726, 3.814, 12.271], [4.628, 9.968, 10.387], [5.906, 7.376, 8.328], [1.009, 9.18, 14.92], [0.192, 0.232, 18.202], [10.249, 1.932, 19.114], [9.007, 7.189, 23.041], [8.738, 3.323, 19.298], [2.004, 8.443, 21.456], [3.868, 6.362, 19.854], [2.007, 0.468, 21.651], [3.756, 9.855, 21.94], [5.506, 8.443, 21.458], [8.13, 9.015, 15.866], [0.26, 6.039, 23.464], [3.756, 3.232, 23.411], [9.007, 5.716, 21.654], [0.256, 8.479, 23.413], [5.505, 3.192, 21.455], [7.252, 3.231, 23.41], [7.256, 8.481, 23.416], [3.758, 0.792, 23.465], [1.404, 9.806, 16.702], [0.545, 0.718, 14.614], [10.502, 9.676, 19.83], [3.757, 4.604, 21.94], [0.256, 9.854, 21.942], [3.873, 6.082, 13.648], [6.464, 9.618, 17.245], [0.257, 3.231, 23.409], [7.256, 0.792, 23.469], [2.007, 3.194, 21.455], [7.201, 7.324, 18.828], [1.091, 3.455, 17.104], [3.757, 6.041, 23.467], [3.95, 0.41, 15.372], [9.006, 8.443, 21.458], [5.508, 0.468, 21.65], [1.236, 5.086, 16.067], [5.014, 1.261, 17.176], [5.505, 5.718, 21.651], [2.062, 1.131, 18.434], [7.256, 9.854, 21.944], [3.367, 5.287, 16.429], [2.008, 7.188, 23.038], [3.302, 10.224, 17.742], [3.379, 3.935, 18.483], [5.863, 6.052, 19.389], [9.006, 0.467, 21.655], [7.299, 2.007, 19.231], [5.507, 1.939, 23.038], [7.289, 4.727, 19.859], [9.006, 1.939, 23.04], [5.506, 7.189, 23.04], [7.255, 6.042, 23.464], [2.523, 8.72, 18.73], [3.667, 7.043, 15.337], [4.362, 10.412, 19.427], [0.257, 0.792, 23.465], [2.008, 1.941, 23.038], [10.692, 4.351, 19.808], [9.719, 8.48, 14.895], [2.11, 7.158, 19.681], [7.255, 4.605, 21.94], [1.565, 6.045, 18.029], [0.258, 4.604, 21.939], [6.403, 7.907, 15.654], [7.386, 9.804, 19.86], [8.712, 3.497, 17.268], [8.783, 8.39, 19.369], [2.009, 5.719, 21.648], [1.572, 3.104, 18.967], [3.752, 8.482, 23.41], [9.006, 3.193, 21.456], [6.17, 0.496, 18.856], [10.338, 7.037, 19.165], [5.972, 1.61, 14.927], [10.049, 6.025, 16.898], [7.261, 1.449, 12.901], [3.092, 9.0, 14.366], [9.151, 9.342, 17.585], [4.285, 10.508, 13.003], [6.991, 1.039, 14.184], [3.998, 4.756, 17.594], [0.199, 6.352, 18.024], [10.298, 1.57, 15.261], [9.723, 1.331, 16.571], [5.28, 5.205, 17.739], [4.393, 8.468, 16.776], [5.064, 1.164, 15.832], [9.338, 2.742, 16.418], [9.802, 2.878, 15.093], [7.722, 0.046, 14.742], [3.792, 10.165, 14.221], [5.742, 8.637, 16.61]]}, "notes_on_the_results": {"known_limit": "The melt's height was fixed by an assumed volume for each oxide, mostly near its crystal's, so the added thickness largely repeats that input, and says little about which volumes suit a glass. Also, the blank's own HfO₂ opens about two Si–O–Si bridges a cell, and leaves about four more oxygens on one Si, so a gain in bridges against the blank needn't mean that a layer makes any. "}, "run_times": ["melt and quench of 2 cells with the learned potential PET-MAD, 64 runs (164 atoms): 2,351 to 4,803 s each on 4 vCPUs (AMD EPYC, Intel Xeon).", "r²SCAN relaxation, 128 runs (164 atoms): 96 to 655 s each on 16 vCPUs (AMD EPYC, Intel Xeon).", "HSE06 single point, 4 runs (164 atoms): 414 to 902 s each on 16 vCPUs (AMD EPYC, Intel Xeon)."]}